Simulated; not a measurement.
{"formula": "EuI3O9", "space_group": "P2_1/c", "property": "orbital make-up of the electronic states", "method": {"name": "r²SCAN, with Löwdin's projections of the states", "program": "our DFT code", "known_error": "In our tests on 61 crystals, our DFT code and VASP agreed within 0.05 eV on a centre and 1 point on a share nine times in ten, but another choice of orbitals often changes a share by 10 to 60% of itself, and typically moves a centre by 0.1 eV, or by 0.3 for an early metal's d and 0.7 for a metal's p."}, "notes": ["Our DFT code projects the states on free atoms' orbitals, made orthogonal by Löwdin's method, and our own script averages over energy, so counts and shares are approximate.", "A shell's centre is the mean energy of the middle 80% of its filled states, over all its element's atoms, and its marks are the means around their 10% and 90% points. Its count includes its share of the bonds, so a formally empty shell has one too.", "What a shell has below the lowest energy that is counted, as in the 2s bands of N, O and F, is left out, so its count can be short.", "Energies are from the valence-band top, and states are counted down to −12 eV. A shell may have gaps between its marks, so its centre is a mean and needn't be a level. Weight in a distant band can pull a mark far out, and the centre too.", "The shares of the highest filled and the lowest empty state are means over any states that are degenerate with them. Those within 0.3 eV can differ, since a flatter band nearby can outweigh that state.", "The rest of the states lies in shells that aren't named, such as most elements' outer s, or in no orbital, as between the atoms. Most metals' empty p shells aren't projected on, so their neighbours' counts and shares take in part of that weight.", "The d shell of Eu is wide enough to take in part of the neighbours' states, so its weight in the filled states can be too high.", "These states are calculated without spin–orbit coupling, which would split Eu 4f and I 5p.", "The remaining notes are on the crystal's structure and ground state.", "r²SCAN puts Eu's filled 4f levels too high, which narrows the gap of a compound of divalent Eu or closes it, and its volume can be 5% too small. It also binds trivalent Eu too weakly, by about 0.6 eV for each Eu atom beyond its usual error, in our test against measurement.", "Beside the open 4f shell of trivalent Ce, Eu or Yb, the gap in r²SCAN usually opens at the 4f levels, and was 4 to 8 times too narrow in our tests on five oxides.", "r²SCAN can choose the wrong magnetic order, or give one to a crystal that really has none."], "caution": "The crystal's structure or ground state is in some doubt; see the notes after the results.", "values": {"filled_shells": {"Eu 5d": {"electrons_per_atom": 1.1, "centre_eV": -3.21, "lower_mark_eV": -6.5, "upper_mark_eV": -1.0}, "Eu 4f": {"electrons_per_atom": 6.2, "centre_eV": -1.04, "lower_mark_eV": -1.8, "upper_mark_eV": -0.4}, "I 5p": {"electrons_per_atom": 2.2, "centre_eV": -5.0, "lower_mark_eV": -7.2, "upper_mark_eV": -2.1}, "O 2p": {"electrons_per_atom": 4.9, "centre_eV": -2.25, "lower_mark_eV": -5.5, "upper_mark_eV": -0.6}}, "shares_within_0.3_eV_of_the_valence_band_top_percent": {"O 2p": 69, "Eu 4f": 20, "I 5p": 4, "Eu 5d": 1, "the rest": 7}, "shares_within_0.3_eV_of_the_conduction_band_bottom_percent": {"Eu 4f": 85, "O 2p": 12, "I 5p": 1, "the rest": 2}, "shares_of_the_highest_filled_state_percent": {"O 2p": 78, "Eu 4f": 8, "I 5p": 5, "Eu 5d": 1, "the rest": 8}, "shares_of_the_lowest_empty_state_percent": {"Eu 4f": 90, "O 2p": 7, "I 5p": 1, "the rest": 2}, "other_spins_edge_below_the_valence_band_top_eV": 0.05, "other_spins_edge_above_the_conduction_band_bottom_eV": 3.46, "top_and_bottom_have_opposite_spins": false}, "structure": {"cell": {"a": 8.784, "b": 5.913, "c": 16.7, "beta": 114.64}, "sites": [["Eu", "4e", 0.1385, 0.2295, 0.098], ["I", "4e", 0.0698, 0.1836, 0.3506], ["I", "4e", 0.3587, 0.6419, 0.5221], ["I", "4e", 0.4176, 0.5962, 0.8001], ["O", "4e", 0.0638, 0.0575, 0.702], ["O", "4e", 0.0964, 0.6086, 0.6705], ["O", "4e", 0.0948, 0.088, 0.4594], ["O", "4e", 0.1319, 0.594, 0.4898], ["O", "4e", 0.3347, 0.5941, 0.8833], ["O", "4e", 0.3449, 0.1821, 0.2555], ["O", "4e", 0.3603, 0.0876, 0.9469], ["O", "4e", 0.3662, 0.0061, 0.6323], ["O", "4e", 0.4016, 0.0266, 0.1201]], "relaxed_in": "r²SCAN", "starting_structure": "a calculated one from the Materials Project"}, "ground_state": {"method": "r²SCAN", "program": "our DFT code", "energy_above_hull_meV_per_atom": 0, "magnetic_order": "ferromagnetic", "kind_of_order_is_decided_in_this_method": false}, "notes_on_the_results": {"notes": ["The remaining notes are on the crystal's structure and ground state.", "Its Eu has a moment of about 6 μB, which marks it as trivalent, or nearly so. The real trivalent ion has no moment in its ground state, since its orbital moment, which is left out here, cancels its spin. r²SCAN also puts its one empty majority-spin 4f level at or just above the Fermi level, which closes any real gap or makes it far too narrow.", "The magnetic order is undecided, since the lowest states are too close to rank with confidence.", "The ground state's band edges weren't searched for again with spin–orbit coupling, so its gap with that may be too wide."]}, "run_times": {"this_property": ["Our DFT code, r²SCAN single point with density of states (52 atoms, 60 k-points, 280-point k-mesh for the density of states, spin-polarised): 10 min on 16 vCPUs (AMD EPYC)."]}}